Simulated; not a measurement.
{"formula": "Ti5Nb2O14", "space_group": "Cmmm", "property": "orbital make-up of the electronic states", "method": {"name": "r²SCAN+U (U = 1.4 eV on Ti), with Löwdin's projections of the states", "program": "our DFT code", "known_error": "In our tests on eleven compounds of Cr to Ni, VASP's U, which acts on other orbitals than our DFT code's, gave the d states 1 to 9 points more of the valence edge, in one made the lowest empty state another band's, and moved the d states' centre up by up to 0.4 eV and the anion's p down by up to 0.6 in the five where those were compared, while another choice of orbitals often changes a share by 10 to 60% of itself."}, "notes": ["Our DFT code projects the states on free atoms' orbitals, made orthogonal by Löwdin's method, and our own script averages over energy, so counts and shares are approximate.", "A shell's centre is the mean energy of the middle 80% of its filled states, over all its element's atoms, and its marks are the means around their 10% and 90% points. Its count includes its share of the bonds, so a formally empty shell has one too.", "What a shell has below the lowest energy that is counted, as in the 2s bands of N, O and F, is left out, so its count can be short.", "Energies are from the Fermi level, and states are counted down to −12 eV. A shell may have gaps between its marks, so its centre is a mean and needn't be a level. Weight in a distant band can pull a mark far out, and the centre too.", "The U lowers the filled states of the shell that it acts on and raises the empty ones, so these figures depend on its size.", "Densities of states are of both spins, and are converged to about 5%, except beside narrow peaks and in dips. Those at the Fermi level are averaged over about 0.1 eV, so beside a steep edge they take in its tail.", "The rest of the states lies in shells that aren't named, such as most elements' outer s, or in no orbital, as between the atoms. Most metals' empty p shells aren't projected on, so their neighbours' counts and shares take in part of that weight.", "The remaining notes are on the crystal's structure and ground state.", "r²SCAN+U can choose the wrong magnetic order, or give one to a crystal that really has none.", "A U can give moments to a compound with one d electron that really has none, as it does the metal SrVO₃, and VO₂, whose ions really pair."], "caution": "The crystal's structure or ground state is in some doubt; see the notes after the results.", "values": {"filled_shells": {"Ti 3d": {"electrons_per_atom": 1.9, "centre_eV": -5.45, "lower_mark_eV": -7.4, "upper_mark_eV": -1.0}, "Nb 4d": {"electrons_per_atom": 2.5, "centre_eV": -6.59, "lower_mark_eV": -7.9, "upper_mark_eV": -3.7}, "O 2p": {"electrons_per_atom": 4.9, "centre_eV": -5.32, "lower_mark_eV": -7.4, "upper_mark_eV": -3.6}}, "states_at_the_fermi_level_per_eV_per_atom": 0.14, "mean_states_per_eV_per_atom_in_ranges_from_the_fermi_level": {"−1.5 to 0 eV": 0.063, "−0.3 to 0 eV": 0.078, "0 to 0.3 eV": 0.23, "0 to 1.5 eV": 0.79}, "shares_at_the_fermi_level_percent": {"Ti 3d": 69, "Nb 4d": 24, "O 2p": 6, "the rest": 1}, "states_at_the_fermi_level_per_eV_per_atom_of_its_element": {"Ti 3d": 0.4, "Nb 4d": 0.35, "O 2p": 0.013}}, "structure": {"cell": {"a": 6.574, "b": 6.636, "c": 21.087}, "sites": [["Ti", "2a", 0, 0, 0], ["Ti", "2c", 0.5, 0, 0.5], ["Ti", "4k", 0, 0, 0.1453], ["Ti", "4k", 0, 0, 0.2851], ["Ti", "4k", 0, 0, 0.4301], ["Ti", "4l", 0, 0.5, 0.2152], ["Nb", "4l", 0, 0.5, 0.0749], ["Nb", "4l", 0, 0.5, 0.3577], ["O", "4h", 0.1927, 0, 0.5], ["O", "4i", 0, 0.303, 0], ["O", "8n", 0, 0.2963, 0.1401], ["O", "8n", 0, 0.2982, 0.2883], ["O", "8n", 0, 0.2968, 0.4261], ["O", "8o", 0.1939, 0, 0.3574], ["O", "8o", 0.1942, 0, 0.0707], ["O", "8o", 0.1932, 0, 0.2147]], "relaxed_in": "r²SCAN+U (U = 1.4 eV on Ti)", "starting_structure": "a calculated one from the Materials Project"}, "ground_state": {"method": "r²SCAN+U", "program": "our DFT code", "energy_above_hull_meV_per_atom": 7, "magnetic_order": "ferrimagnetic"}, "notes_on_the_results": {"notes": ["Within 1.5 eV of the Fermi level the density of states, per eV and atom and averaged over about 0.1 eV, is highest (1.17) at +1.10 eV. Unaveraged, it is under 0.002, as in a gap or a very light band, from about −2.57 to −0.97 eV.", "The remaining notes are on the crystal's structure and ground state.", "The electrons with a U may settle in several states, and this is the lowest that a search found in this cell.", "The ground state's Fermi level lies about 1.0 eV above a gap of about 1.6 eV, with 4 electrons between them for every 42 atoms.", "The crystal comes out as a metal with its U, which suits insulators: a U favours moments, and an order of charges or orbitals that would open a gap can be missed."]}, "run_times": {"this_property": ["Our DFT code, r²SCAN+U single point with density of states (42 atoms, 192 k-points, 784-point k-mesh for the density of states, spin-polarised): 6.5 min on 16 vCPUs (AMD EPYC)."]}}